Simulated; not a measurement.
{"material": "amorphous SiO₂/largely crystalline HfO₂ with an oxide layer of 75% Ca and 25% In", "family": "dipole layers between amorphous silica and largely crystalline hafnia", "design": {"dopant": "In", "codopant": "Ca", "share": 75}, "added_cations_1e14_per_cm2": {"Ca": 5.44, "In": 1.81}, "method": "Learned potentials made this structure. NEP89 quenched the two films, and PET-MAD relaxed them, and then, with every mass set to 25 u, melted the middle of the stack at 5000 K, held it at 3200 K for 4.5 ps, cooled it to 1400 K in 9 ps and then to 100 K, and relaxed it. r²SCAN at 500 eV (PAW, Γ point, dipole correction) then relaxed it for up to 12 steps, towards 0.12 eV/Å. Atoms tagged 0 stayed where the potentials put them, and those tagged 2 moved as one body. The undoped stacks' and crystalline oxides' values were calculated beforehand in the DFT code, with the same PAW files. A threshold shift is the vacuum step of a blank, which is the same stack with a layer of HfO₂, less this stack's.", "check_against_measurements": "This method missed its check: for six elements, differences between mean shifts were 0.32 V off, where 0.25 was allowed and predicting no change gives 0.44. That supports a large change's direction, and not its size. The other quantities are unchecked. No measured shift was compared for Ca. No measured shift was compared for In.", "limits": "There is no silicon channel, gate metal or fixed charge, and the layer was put at the interface by hand. The potentials have no explicit long-range electrostatics. PET-MAD's energies favour large dipoles more than r²SCAN's do, so it probably exaggerates differences between layers. The slab's free faces can set its gap. The melt's height is fixed by an assumed volume for each oxide, which the added thickness mostly repeats.", "note": "This is one small glass. Its step scatters from glass to glass by 0.6 to 1.2 V, depending on the layer, so only the mean of many is a prediction. A state's shares are as the DFT code divides it among the atoms, and another division would give other shares.", "zero_of_the_shifts": "The blank only adds HfO₂ to HfO₂, which should shift nothing, yet its vacuum step lies 0.26 ± 0.05 V from that of the stack with no layer, for an unknown cause. So the zero of these shifts is unsure by about that much, and those from the blank were mostly more negative than the measured ones.", "threshold_shift_of_all_cells_V": {"mean": -0.703, "standard_error": 0.071, "cells": 127, "mean_from_the_stack_with_no_layer": -0.442}, "r2SCAN": {"vacuum_step_hafnia_less_silica_eV": -0.678, "slab_gap_eV": 3.559, "highest_filled_state_shares": {"O": 0.94, "Si": 0.0, "Hf": 0.03, "Ca": 0.02, "In": 0.0}, "lowest_empty_state_shares": {"O": 0.54, "Si": 0.01, "Hf": 0.09, "Ca": 0.05, "In": 0.31}, "threshold_shift_V": -0.206, "largest_force_left_eV_per_angstrom": 0.117, "dopants": {"Ca": {"effective_coordination_number": 4.75, "oxygen_bond_angstrom": 2.365, "share_of_its_oxygens_on_Si": 0.3, "share_of_its_oxygens_on_Hf": 0.7}, "In": {"effective_coordination_number": 4.26, "oxygen_bond_angstrom": 2.104, "share_of_its_oxygens_on_Si": 0.0, "share_of_its_oxygens_on_Hf": 1.0}}, "Si_O_Si_bridges": 46, "oxygens_on_one_Si": 4, "O_O_bonds": 0}, "structure_from_the_learned_potentials": {"cell_angstrom": [10.5, 10.5, 29.0], "elements": "O Si O O O O Si O O O Si O O Si O O Si Si Si O O Si O O O Si Si O Si O O O Si O O Si Si O O Si O Si O Si O O O O Si Si O O Si O O Si O O Si O O O O O O O Si O O O Si O O O Hf O O O O O Hf O O Hf O O Hf O O O Hf O O O Hf O O O Hf O Hf O O O O O O O O O O O Hf O O Hf Hf Hf O O Hf O O Hf Hf Hf Hf Hf Hf Hf O O O Hf Hf Hf O O O O O O Hf O Ca O Ca O Ca O Ca O In O O Ca O O In Ca O", "tags": "01001000101100110111010010110011010010011000100000010010000101110110111111221222111211221221211221211122211212222211212222212122211111112111121211111111111111111", "positions_angstrom": [[7.891, 5.193, 6.501], [9.236, 1.763, 10.603], [6.822, 0.282, 8.231], [1.609, 0.13, 8.181], [1.866, 1.308, 10.458], [0.536, 1.276, 6.06], [8.693, 3.921, 7.165], [8.406, 7.182, 8.202], [2.782, 8.017, 13.179], [0.491, 7.145, 8.095], [9.658, 4.494, 10.114], [7.769, 1.662, 10.022], [2.058, 3.404, 5.551], [9.74, 7.282, 9.141], [9.601, 6.115, 10.31], [6.952, 8.766, 10.083], [4.563, 2.6, 8.44], [3.098, 7.028, 11.985], [2.035, 4.644, 11.014], [9.22, 3.313, 11.233], [5.439, 8.671, 7.934], [9.672, 9.353, 11.479], [3.94, 5.146, 5.412], [1.858, 6.798, 5.822], [3.06, 5.036, 9.854], [4.308, 0.776, 6.111], [5.737, 5.76, 11.343], [9.635, 0.509, 11.52], [6.03, 9.64, 9.085], [7.02, 7.79, 6.028], [5.591, 9.245, 12.31], [3.797, 0.938, 12.132], [7.302, 1.797, 8.497], [9.757, 8.691, 9.979], [4.41, 7.724, 5.666], [0.564, 7.515, 6.498], [6.861, 8.438, 11.672], [9.622, 7.086, 5.87], [4.414, 2.258, 5.362], [3.133, 2.055, 11.134], [0.74, 4.2, 10.17], [1.221, 1.483, 8.984], [6.127, 2.892, 8.537], [3.434, 6.524, 6.148], [5.364, 6.202, 9.779], [3.928, 3.719, 7.485], [5.436, 10.142, 5.754], [4.317, 1.161, 7.703], [8.194, 6.815, 6.622], [3.628, 3.622, 5.896], [8.135, 2.38, 7.213], [0.367, 8.835, 12.361], [0.884, 2.815, 6.48], [3.536, 6.479, 7.758], [10.147, 1.65, 9.276], [1.424, 10.497, 6.56], [8.848, 4.271, 8.726], [2.868, 0.084, 5.823], [5.616, 8.594, 6.317], [9.599, 9.943, 16.762], [0.703, 9.109, 6.241], [6.814, 6.866, 11.914], [2.573, 3.371, 11.894], [5.108, 10.496, 10.136], [10.112, 3.799, 6.392], [4.048, 2.553, 9.944], [3.81, 6.382, 9.349], [1.507, 2.741, 7.996], [6.267, 4.309, 11.516], [8.278, 8.974, 12.302], [5.332, 0.282, 11.754], [3.193, 7.532, 10.395], [9.839, 8.595, 19.153], [8.296, 7.003, 17.608], [10.123, 0.615, 22.108], [8.375, 9.999, 21.821], [6.47, 2.047, 15.502], [6.623, 9.677, 23.633], [8.374, 7.275, 21.629], [8.371, 2.025, 21.622], [0.981, 0.243, 16.085], [3.015, 0.046, 15.413], [1.219, 8.508, 15.793], [4.872, 8.529, 23.21], [1.466, 0.115, 18.176], [9.92, 5.857, 19.868], [1.372, 8.531, 23.214], [1.371, 4.752, 21.824], [4.908, 0.618, 18.013], [4.872, 10.0, 21.819], [8.372, 3.276, 23.208], [6.644, 6.086, 19.909], [8.373, 4.75, 21.822], [1.644, 7.909, 18.387], [8.187, 7.457, 19.558], [3.124, 1.984, 23.578], [3.127, 7.235, 23.586], [5.712, 5.976, 16.906], [6.622, 5.864, 22.113], [1.068, 4.05, 18.77], [1.545, 6.012, 19.038], [0.222, 5.888, 17.297], [4.87, 4.752, 21.822], [6.619, 7.236, 23.581], [6.621, 1.984, 23.576], [6.355, 0.846, 20.013], [3.172, 10.198, 20.105], [4.868, 7.276, 21.626], [3.005, 2.453, 19.083], [4.87, 2.025, 21.622], [10.119, 1.983, 23.581], [1.372, 10.0, 21.821], [3.122, 0.615, 22.107], [1.369, 7.278, 21.632], [1.161, 2.2, 16.848], [9.511, 4.516, 18.289], [8.374, 8.528, 23.212], [10.187, 7.935, 17.036], [3.121, 9.677, 23.634], [1.369, 2.028, 21.624], [4.871, 3.276, 23.208], [10.124, 9.675, 23.637], [10.12, 7.233, 23.59], [0.942, 1.973, 18.995], [10.122, 5.866, 22.116], [7.331, 6.769, 15.762], [1.37, 3.278, 23.21], [6.624, 0.613, 22.106], [3.121, 5.866, 22.114], [6.211, 3.936, 16.337], [10.409, 0.485, 20.06], [4.196, 3.199, 16.046], [8.014, 4.25, 17.096], [4.946, 5.976, 18.77], [5.066, 9.628, 19.43], [4.907, 2.22, 19.422], [6.621, 4.424, 23.636], [5.476, 3.844, 18.506], [6.658, 8.468, 15.304], [6.829, 4.99, 14.751], [6.991, 8.983, 19.405], [10.122, 4.424, 23.638], [1.254, 9.416, 19.69], [3.12, 4.424, 23.638], [8.477, 9.765, 14.695], [0.198, 0.409, 14.355], [8.45, 0.352, 18.907], [3.023, 5.693, 17.525], [0.638, 7.269, 13.86], [6.398, 1.228, 12.396], [2.024, 10.158, 13.176], [4.556, 7.982, 18.464], [4.66, 1.135, 15.908], [1.794, 5.916, 12.021], [3.267, 5.796, 20.025], [3.278, 7.957, 16.551], [9.253, 7.441, 15.208], [9.517, 2.557, 18.736], [2.601, 3.687, 17.165], [7.007, 3.201, 13.152], [4.387, 6.083, 12.234]]}, "structure_after_r2SCAN": {"cell_angstrom": [10.5, 10.5, 29.0], "elements": "O Si O O O O Si O O O Si O O Si O O Si Si Si O O Si O O O Si Si O Si O O O Si O O Si Si O O Si O Si O Si O O O O Si Si O O Si O O Si O O Si O O O O O O O Si O O O Si O O O Hf O O O O O Hf O O Hf O O Hf O O O Hf O O O Hf O O O Hf O Hf O O O O O O O O O O O Hf O O Hf Hf Hf O O Hf O O Hf Hf Hf Hf Hf Hf Hf O O O Hf Hf Hf O O O O O O Hf O Ca O Ca O Ca O Ca O In O O Ca O O In Ca O", "tags": "01001000101100110111010010110011010010011000100000010010000101110110111111221222111211221221211221211122211212222211212222212122211111112111121211111111111111111", "positions_angstrom": [[7.891, 5.193, 6.501], [9.252, 1.749, 10.589], [6.822, 0.282, 8.231], [1.609, 0.13, 8.181], [1.871, 1.303, 10.453], [0.536, 1.276, 6.06], [8.693, 3.921, 7.165], [8.406, 7.182, 8.202], [2.923, 7.908, 13.201], [0.491, 7.145, 8.095], [9.661, 4.494, 10.11], [7.781, 1.671, 10.016], [2.058, 3.404, 5.551], [9.74, 7.282, 9.141], [9.612, 6.116, 10.309], [6.972, 8.778, 10.065], [4.563, 2.6, 8.44], [3.21, 6.947, 11.977], [2.059, 4.62, 10.984], [9.249, 3.297, 11.226], [5.439, 8.671, 7.934], [9.717, 9.34, 11.442], [3.94, 5.146, 5.412], [1.858, 6.798, 5.822], [3.086, 5.008, 9.825], [4.308, 0.776, 6.111], [5.838, 5.717, 11.269], [9.646, 0.491, 11.495], [6.03, 9.64, 9.085], [7.02, 7.79, 6.028], [5.606, 9.217, 12.276], [3.831, 0.928, 12.112], [7.302, 1.797, 8.497], [9.765, 8.706, 9.933], [4.41, 7.724, 5.666], [0.564, 7.515, 6.498], [6.895, 8.434, 11.651], [9.622, 7.086, 5.87], [4.414, 2.258, 5.362], [3.14, 2.039, 11.132], [0.747, 4.207, 10.154], [1.221, 1.483, 8.984], [6.127, 2.892, 8.537], [3.434, 6.524, 6.148], [5.415, 6.148, 9.716], [3.928, 3.719, 7.485], [5.436, 10.142, 5.754], [4.317, 1.161, 7.703], [8.194, 6.815, 6.622], [3.628, 3.622, 5.896], [8.135, 2.38, 7.213], [0.434, 8.796, 12.277], [0.884, 2.815, 6.48], [3.536, 6.479, 7.758], [10.146, 1.646, 9.255], [1.424, 10.497, 6.56], [8.848, 4.271, 8.726], [2.868, 0.084, 5.823], [5.616, 8.594, 6.317], [9.773, 10.061, 16.549], [0.703, 9.109, 6.241], [6.869, 6.858, 11.85], [2.576, 3.354, 11.884], [5.094, 10.483, 10.123], [10.112, 3.799, 6.392], [4.054, 2.542, 9.944], [3.855, 6.347, 9.333], [1.507, 2.741, 7.996], [6.431, 4.289, 11.397], [8.323, 8.963, 12.254], [5.353, 0.259, 11.735], [3.284, 7.493, 10.404], [10.002, 8.688, 18.906], [8.458, 7.1, 17.351], [10.305, 0.699, 21.835], [8.557, 10.083, 21.548], [6.67, 2.126, 15.265], [6.805, 9.761, 23.36], [8.556, 7.36, 21.356], [8.553, 2.11, 21.348], [1.152, 0.362, 15.872], [3.201, 0.066, 15.222], [1.354, 8.618, 15.537], [5.054, 8.614, 22.937], [1.646, 0.217, 17.932], [10.107, 5.942, 19.594], [1.554, 8.616, 22.94], [1.554, 4.837, 21.55], [5.082, 0.736, 17.745], [5.054, 10.084, 21.545], [8.554, 3.361, 22.934], [6.809, 6.175, 19.631], [8.555, 4.835, 21.548], [1.785, 8.0, 18.11], [8.35, 7.546, 19.299], [3.306, 2.068, 23.304], [3.309, 7.32, 23.313], [5.868, 6.063, 16.622], [6.804, 5.948, 21.839], [1.256, 4.146, 18.501], [1.728, 6.102, 18.763], [0.389, 5.979, 16.996], [5.052, 4.836, 21.549], [6.801, 7.32, 23.308], [6.804, 2.069, 23.302], [6.535, 0.939, 19.734], [3.355, 10.281, 19.833], [5.051, 7.361, 21.353], [3.197, 2.553, 18.824], [5.052, 2.11, 21.348], [10.301, 2.067, 23.307], [1.554, 10.085, 21.548], [3.304, 0.699, 21.833], [1.551, 7.363, 21.358], [1.363, 2.302, 16.591], [9.7, 4.6, 18.017], [8.556, 8.613, 22.939], [10.346, 8.044, 16.816], [3.303, 9.762, 23.36], [1.551, 2.112, 21.35], [5.053, 3.361, 22.934], [10.306, 9.76, 23.364], [10.302, 7.318, 23.316], [1.136, 2.072, 18.775], [10.304, 5.951, 21.842], [7.482, 6.867, 15.516], [1.553, 3.363, 22.936], [6.806, 0.698, 21.832], [3.303, 5.951, 21.841], [6.373, 4.028, 16.093], [10.594, 0.571, 19.798], [4.371, 3.258, 15.744], [8.16, 4.313, 16.886], [5.112, 6.1, 18.504], [5.239, 9.73, 19.14], [5.094, 2.326, 19.166], [6.804, 4.509, 23.362], [5.613, 3.953, 18.227], [6.779, 8.567, 15.094], [7.048, 5.047, 14.51], [7.154, 9.062, 19.162], [10.304, 4.508, 23.364], [1.434, 9.504, 19.431], [3.302, 4.509, 23.364], [8.6, 9.901, 14.553], [0.373, 0.533, 14.138], [8.632, 0.443, 18.664], [3.196, 5.793, 17.248], [0.717, 7.2, 13.766], [6.438, 1.189, 12.364], [2.133, 10.044, 13.09], [4.721, 8.096, 18.154], [4.847, 1.201, 15.651], [1.868, 5.889, 11.996], [3.446, 5.903, 19.751], [3.479, 8.055, 16.176], [9.378, 7.573, 14.988], [9.722, 2.639, 18.457], [2.808, 3.772, 16.91], [7.2, 3.17, 13.027], [4.48, 5.971, 12.178]]}, "run_times": ["melt and quench of 2 cells with the learned potential PET-MAD, 64 runs (161 atoms): 2,178 to 7,550 s each on 4 vCPUs (AMD EPYC, Intel Xeon).", "r²SCAN relaxation, 127 runs (161 atoms): 115 to 838 s each on 16 vCPUs (AMD EPYC, Intel Xeon).", "HSE06 single point, 4 runs (161 atoms): 594 to 730 s each on 16 vCPUs (AMD EPYC)."]}